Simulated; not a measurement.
{"material": "amorphous SiO₂/largely crystalline HfO₂ with an oxide layer of 75% Pr and 25% P", "family": "dipole layers between amorphous silica and largely crystalline hafnia", "design": {"dopant": "Pr", "codopant": "P", "share": 25}, "added_cations_1e14_per_cm2": {"P": 1.81, "Pr": 5.44}, "method": "Learned potentials made this structure. NEP89 quenched the two films, and PET-MAD relaxed them, and then, with every mass set to 25 u, melted the middle of the stack at 5000 K, held it at 3200 K for 4.5 ps, cooled it to 1400 K in 9 ps and then to 100 K, and relaxed it. r²SCAN in our DFT code at 500 eV (PAW, Γ point, dipole correction) then relaxed it for up to 12 steps, towards 0.12 eV/Å. Atoms tagged 0 stayed where the potentials put them, and those tagged 2 moved as one body. The undoped stacks' and crystalline oxides' values were calculated beforehand in our DFT code, with the same PAW files. A threshold shift is the vacuum step of a blank, which is the same stack with a layer of HfO₂, less this stack's. The learned potential is poor for open 4f shells, so it melted La in place of Pr, and only the DFT relaxation tells the two apart. There Pr is trivalent, with its 4f electrons held in the core, so their levels are left out of the gap. In trials with P alone, no chain of bonds joined the silica to the hafnia in 3 of 16 cells. The shift of such a cell is that of two separate faces with the oxide between them, and not of a bonded gate stack.", "check_against_measurements": "This method missed its check: for six elements, differences between mean shifts were 0.32 V off, where 0.25 was allowed and predicting no change gives 0.44. That supports a large change's direction, and not its size. The other quantities are unchecked. No measured shift was compared for P. No measured shift was compared for Pr.", "limits": "There is no silicon channel, gate metal or fixed charge, and the layer was put at the interface by hand. The potentials have no explicit long-range electrostatics. PET-MAD's energies favour large dipoles more than r²SCAN's do, so it probably exaggerates differences between layers. The slab's free faces can set its gap. The melt's height is fixed by an assumed volume for each oxide, which the added thickness mostly repeats.", "note": "This is one small glass. Its step scatters from glass to glass by 0.6 to 1.2 V, depending on the layer, so only the mean of many is a prediction. A state's shares are as our DFT code divides it among the atoms, and another division would give other shares.", "caution": "Some of these results are doubtful; see the notes after them.", "zero_of_the_shifts": "The blank only adds HfO₂ to HfO₂, which should shift nothing, yet its vacuum step lies 0.26 ± 0.05 V from that of the stack with no layer, for an unknown cause. So the zero of these shifts is unsure by about that much, and those from the blank were mostly more negative than the measured ones.", "threshold_shift_of_all_cells_V": {"mean": -0.484, "standard_error": 0.085, "cells": 127, "mean_from_the_stack_with_no_layer": -0.223}, "r2SCAN": {"vacuum_step_hafnia_less_silica_eV": -0.54, "slab_gap_eV": 4.421, "highest_filled_state_shares": {"O": 0.95, "Si": 0.0, "Hf": 0.05, "Pr": 0.0, "P": 0.0}, "lowest_empty_state_shares": {"O": 0.64, "Si": 0.23, "Hf": 0.05, "Pr": 0.08, "P": 0.0}, "threshold_shift_V": -0.985, "largest_force_left_eV_per_angstrom": 0.098, "dopants": {"P": {"effective_coordination_number": 3.97, "oxygen_bond_angstrom": 1.543, "share_of_its_oxygens_on_Si": 0.25, "share_of_its_oxygens_on_Hf": 0.5}, "Pr": {"effective_coordination_number": 5.22, "oxygen_bond_angstrom": 2.389, "share_of_its_oxygens_on_Si": 0.44, "share_of_its_oxygens_on_Hf": 0.44}}, "Si_O_Si_bridges": 43, "oxygens_on_one_Si": 10, "O_O_bonds": 0}, "structure_from_the_learned_potentials": {"cell_angstrom": [10.5, 10.5, 30.0], "elements": "O Si Si O O O Si O O O O Si O Si Si O Si Si O O O Si Si O O O O O O O O O Si O O O Si Si O O O Si O O O O Si O Si O Si O O O O Si O O Si Si O O Si Si O O Si O Si O O O Hf O O Hf O O Hf O O O Hf Hf Hf O O Hf O O Hf O O Hf O O O Hf O O O O O O Hf Hf O O O O O O O O O O O Hf Hf O O O O O O Hf Hf O O Hf O O Hf Hf Hf O O O O Hf O Hf Hf Hf O O O O O O O Pr P O O O P Pr O Pr Pr Pr O O Pr O", "tags": "1101111001111010111110111011011110010100000000110000011001111100100100001221221122211221221112221111111221112112122212211121221222112222211112211111111111111111111111", "positions_angstrom": [[2.426, 10.025, 9.831], [1.832, 8.478, 9.598], [0.545, 3.571, 8.979], [10.487, 4.024, 15.153], [0.151, 3.983, 10.452], [8.111, 3.425, 14.412], [2.597, 1.187, 9.871], [4.433, 6.752, 5.392], [5.133, 9.379, 5.888], [8.466, 9.098, 10.388], [4.822, 5.522, 9.656], [0.361, 3.798, 12.076], [8.159, 0.33, 14.317], [8.955, 9.348, 7.028], [5.065, 0.125, 12.407], [5.259, 4.156, 5.448], [9.424, 7.832, 10.77], [7.065, 9.7, 14.446], [3.538, 0.034, 13.036], [4.205, 1.561, 9.76], [9.592, 4.609, 12.663], [8.358, 6.497, 8.282], [2.366, 9.37, 13.217], [4.68, 4.322, 12.953], [1.641, 2.232, 9.056], [4.256, 7.725, 7.829], [8.979, 6.61, 9.778], [1.809, 4.218, 12.543], [6.817, 6.023, 8.206], [5.976, 9.602, 13.244], [7.688, 8.22, 14.466], [2.008, 1.488, 11.386], [5.594, 0.599, 9.606], [9.848, 2.943, 8.004], [9.446, 10.3, 8.242], [5.389, 1.681, 12.589], [4.066, 5.213, 5.826], [0.542, 0.89, 11.866], [5.896, 3.523, 7.858], [5.955, 1.586, 5.933], [10.474, 4.151, 5.715], [6.244, 3.152, 6.312], [1.408, 8.662, 8.065], [2.59, 8.597, 5.825], [10.284, 9.016, 6.103], [8.441, 7.936, 7.602], [8.06, 7.003, 13.466], [9.933, 0.702, 10.68], [6.064, 0.06, 6.546], [7.864, 3.404, 6.126], [1.165, 8.214, 6.532], [2.559, 4.74, 5.378], [1.379, 4.453, 7.881], [7.276, 0.858, 9.744], [0.923, 10.096, 12.768], [1.242, 4.994, 6.33], [0.971, 6.608, 6.361], [2.744, 7.05, 9.641], [9.252, 4.559, 14.288], [8.749, 0.052, 9.731], [5.282, 10.096, 10.858], [6.925, 4.129, 10.158], [9.262, 3.897, 6.79], [3.867, 6.323, 8.619], [2.744, 8.14, 12.293], [5.434, 0.229, 8.046], [4.122, 8.143, 6.231], [0.488, 8.204, 10.482], [6.134, 4.733, 8.919], [9.126, 5.378, 7.432], [7.634, 10.082, 6.389], [3.843, 5.244, 7.425], [3.88, 2.489, 19.514], [5.576, 7.719, 22.805], [5.574, 10.442, 22.612], [0.214, 2.367, 19.256], [9.075, 7.718, 22.804], [7.327, 5.232, 24.566], [2.368, 1.371, 16.691], [1.411, 0.954, 15.09], [9.078, 10.442, 22.612], [0.324, 2.792, 24.616], [9.075, 3.939, 24.193], [9.027, 4.973, 20.428], [7.308, 2.349, 19.267], [3.824, 5.233, 24.567], [9.073, 2.468, 22.804], [3.611, 7.562, 18.997], [3.824, 8.041, 24.619], [7.325, 2.791, 24.622], [0.325, 7.667, 19.426], [0.334, 9.07, 20.895], [8.806, 6.066, 14.592], [9.076, 9.188, 24.195], [0.326, 8.04, 24.618], [0.326, 10.483, 24.569], [2.26, 1.071, 18.86], [2.062, 4.985, 20.528], [3.834, 3.884, 20.902], [7.306, 9.08, 20.459], [7.341, 6.312, 20.821], [9.357, 8.908, 18.815], [3.978, 9.085, 20.322], [0.324, 5.233, 24.567], [2.076, 3.938, 24.193], [9.083, 10.172, 20.463], [1.963, 6.269, 18.847], [4.398, 0.712, 16.88], [7.325, 10.481, 24.569], [3.692, 1.086, 21.025], [3.6, 7.938, 16.911], [9.077, 5.192, 22.609], [3.698, 6.405, 20.856], [2.076, 10.441, 22.612], [5.576, 5.193, 22.61], [5.576, 2.468, 22.806], [7.402, 1.099, 20.962], [5.576, 3.939, 24.194], [7.325, 6.604, 23.093], [5.365, 6.522, 18.889], [1.907, 6.609, 15.639], [5.496, 3.684, 18.915], [2.076, 2.467, 22.804], [6.901, 1.273, 17.259], [3.825, 2.792, 24.619], [3.825, 1.352, 23.095], [5.592, 5.104, 20.423], [7.326, 8.04, 24.62], [2.074, 5.192, 22.61], [2.076, 9.188, 24.194], [0.371, 6.35, 20.991], [5.506, 1.284, 19.361], [0.324, 6.603, 23.092], [5.576, 9.189, 24.195], [0.324, 1.352, 23.094], [2.075, 7.719, 22.802], [3.825, 10.482, 24.57], [0.424, 1.082, 20.872], [2.17, 3.616, 18.933], [2.09, 10.223, 20.454], [9.028, 3.563, 18.849], [7.324, 1.353, 23.095], [3.825, 6.604, 23.092], [5.657, 10.207, 20.524], [0.012, 2.228, 12.666], [4.165, 7.08, 14.615], [2.446, 8.919, 14.831], [7.291, 3.822, 20.68], [1.917, 8.837, 18.919], [6.819, 6.238, 12.779], [9.372, 6.252, 18.858], [3.236, 2.713, 13.539], [3.056, 7.602, 15.512], [0.576, 2.279, 17.237], [0.3, 3.851, 20.671], [5.865, 9.597, 18.232], [5.83, 0.182, 17.108], [7.434, 7.628, 18.585], [9.137, 7.488, 12.317], [9.648, 1.684, 15.346], [6.797, 3.65, 12.37], [4.409, 6.497, 12.391], [6.194, 9.829, 15.84], [9.069, 1.102, 19.04], [1.451, 4.692, 16.827], [2.968, 3.098, 15.997]]}, "structure_after_r2SCAN": {"cell_angstrom": [10.5, 10.5, 30.0], "elements": "O Si Si O O O Si O O O O Si O Si Si O Si Si O O O Si Si O O O O O O O O O Si O O O Si Si O O O Si O O O O Si O Si O Si O O O O Si O O Si Si O O Si Si O O Si O Si O O O Hf O O Hf O O Hf O O O Hf Hf Hf O O Hf O O Hf O O Hf O O O Hf O O O O O O Hf Hf O O O O O O O O O O O Hf Hf O O O O O O Hf Hf O O Hf O O Hf Hf Hf O O O O Hf O Hf Hf Hf O O O O O O O Pr P O O O P Pr O Pr Pr Pr O O Pr O", "tags": "1101111001111010111110111011011110010100000000110000011001111100100100001221221122211221221112221111111221112112122212211121221222112222211112211111111111111111111111", "positions_angstrom": [[2.431, 10.075, 9.786], [1.851, 8.508, 9.609], [0.545, 3.571, 8.979], [10.499, 4.193, 15.072], [0.117, 4.018, 10.423], [8.124, 3.507, 14.383], [2.601, 1.224, 9.839], [4.433, 6.752, 5.392], [5.133, 9.379, 5.888], [8.462, 9.141, 10.382], [4.828, 5.533, 9.653], [0.317, 3.875, 12.044], [8.349, 0.426, 14.111], [8.955, 9.348, 7.028], [5.116, 0.238, 12.323], [5.259, 4.156, 5.448], [9.432, 7.875, 10.743], [7.204, 9.86, 14.292], [3.588, 0.15, 12.929], [4.204, 1.62, 9.717], [9.544, 4.695, 12.61], [8.358, 6.497, 8.282], [2.402, 9.486, 13.05], [4.677, 4.489, 12.837], [1.633, 2.25, 9.025], [4.256, 7.725, 7.829], [8.97, 6.639, 9.777], [1.763, 4.29, 12.499], [6.817, 6.023, 8.206], [6.094, 9.76, 13.116], [7.739, 8.351, 14.391], [1.997, 1.567, 11.346], [5.6, 0.663, 9.576], [9.848, 2.943, 8.004], [9.446, 10.3, 8.242], [5.428, 1.804, 12.465], [4.066, 5.213, 5.826], [0.522, 0.975, 11.816], [5.896, 3.523, 7.858], [5.955, 1.586, 5.933], [10.474, 4.151, 5.715], [6.244, 3.152, 6.312], [1.408, 8.662, 8.065], [2.59, 8.597, 5.825], [10.284, 9.016, 6.103], [8.441, 7.936, 7.602], [8.074, 7.119, 13.406], [9.916, 0.778, 10.636], [6.064, 0.06, 6.546], [7.864, 3.404, 6.126], [1.165, 8.214, 6.532], [2.559, 4.74, 5.378], [1.379, 4.453, 7.881], [7.278, 0.903, 9.703], [0.93, 10.168, 12.676], [1.242, 4.994, 6.33], [0.971, 6.608, 6.361], [2.754, 7.055, 9.633], [9.227, 4.67, 14.24], [8.741, 0.089, 9.714], [5.272, 10.143, 10.796], [6.935, 4.135, 10.145], [9.262, 3.897, 6.79], [3.867, 6.323, 8.619], [2.79, 8.302, 12.068], [5.434, 0.229, 8.046], [4.122, 8.143, 6.231], [0.486, 8.241, 10.45], [6.134, 4.733, 8.919], [9.126, 5.378, 7.432], [7.634, 10.082, 6.389], [3.843, 5.244, 7.425], [3.988, 2.811, 19.273], [5.68, 8.059, 22.548], [5.678, 10.783, 22.355], [0.304, 2.679, 19.039], [9.179, 8.059, 22.547], [7.431, 5.573, 24.31], [2.493, 1.604, 16.493], [1.576, 1.218, 14.855], [9.182, 10.782, 22.356], [0.429, 3.132, 24.36], [9.179, 4.28, 23.937], [9.141, 5.304, 20.172], [7.411, 2.681, 19.01], [3.928, 5.574, 24.31], [9.177, 2.808, 22.547], [3.708, 7.864, 18.77], [3.928, 8.382, 24.362], [7.429, 3.131, 24.365], [0.419, 8.006, 19.158], [0.439, 9.392, 20.64], [8.744, 6.158, 14.552], [9.181, 9.529, 23.938], [0.43, 8.381, 24.361], [0.43, 10.824, 24.312], [2.422, 1.353, 18.635], [2.153, 5.308, 20.281], [3.934, 4.215, 20.648], [7.415, 9.422, 20.266], [7.445, 6.649, 20.558], [9.464, 9.257, 18.562], [4.089, 9.408, 20.074], [0.428, 5.574, 24.31], [2.18, 4.279, 23.936], [9.186, 10.499, 20.215], [2.056, 6.56, 18.572], [4.527, 0.973, 16.636], [7.429, 10.822, 24.312], [3.821, 1.411, 20.776], [3.717, 8.212, 16.695], [9.181, 5.533, 22.352], [3.776, 6.736, 20.602], [2.18, 10.782, 22.355], [5.68, 5.533, 22.354], [5.68, 2.808, 22.549], [7.5, 1.443, 20.702], [5.68, 4.28, 23.937], [7.429, 6.944, 22.836], [5.45, 6.822, 18.649], [2.193, 6.695, 15.4], [5.588, 4.007, 18.663], [2.18, 2.808, 22.547], [7.03, 1.558, 17.001], [3.929, 3.132, 24.363], [3.929, 1.693, 22.838], [5.689, 5.419, 20.166], [7.43, 8.381, 24.364], [2.178, 5.533, 22.354], [2.18, 9.529, 23.938], [0.472, 6.685, 20.726], [5.615, 1.607, 19.087], [0.428, 6.943, 22.836], [5.68, 9.53, 23.938], [0.428, 1.693, 22.837], [2.179, 8.06, 22.545], [3.929, 10.823, 24.313], [0.532, 1.402, 20.622], [2.245, 3.901, 18.711], [2.213, 10.529, 20.213], [9.154, 3.89, 18.597], [7.428, 1.694, 22.838], [3.929, 6.944, 22.836], [5.758, 10.55, 20.278], [-0.029, 2.305, 12.617], [4.387, 7.42, 14.403], [2.461, 9.042, 14.648], [7.399, 4.16, 20.407], [2.026, 9.147, 18.673], [6.842, 6.38, 12.67], [9.468, 6.579, 18.6], [3.242, 2.8, 13.393], [3.23, 7.805, 15.303], [0.702, 2.469, 17.038], [0.399, 4.177, 20.44], [6.001, 9.899, 18.03], [5.96, 0.464, 16.889], [7.52, 7.933, 18.468], [9.2, 7.55, 12.299], [9.743, 1.841, 15.226], [6.779, 3.779, 12.381], [4.503, 6.652, 12.242], [6.323, 10.082, 15.653], [9.161, 1.428, 18.789], [1.562, 4.903, 16.629], [3.087, 3.328, 15.796]]}, "notes_on_the_results": {"known_limit": "Where our DFT code holds a lanthanide's 4f shell in the core, it uses pslibrary's PAW files with an added f projector. That projector was set by agreement with VASP, so a repeat in VASP isn't wholly independent. "}, "run_times": ["melt and quench of 2 cells with the learned potential PET-MAD, 64 runs (166 atoms): 2,110 to 5,185 s each on 4 vCPUs (AMD EPYC, Intel Xeon).", "r²SCAN relaxation in our DFT code, 127 runs (166 atoms): 153 to 1,042 s each on 16 vCPUs (AMD EPYC, Intel Xeon).", "HSE06 single point in our DFT code, 4 runs (166 atoms): 473 to 722 s each on 16 vCPUs (AMD EPYC)."]}